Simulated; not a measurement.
{"material": "amorphous SiO₂/largely crystalline HfO₂ with an oxide layer of 75% Rb and 25% Ta", "family": "dipole layers between amorphous silica and largely crystalline hafnia", "design": {"dopant": "Ta", "codopant": "Rb", "share": 75}, "added_cations_1e14_per_cm2": {"Rb": 5.44, "Ta": 1.81}, "method": "Learned potentials made this structure. NEP89 quenched the two films, and PET-MAD relaxed them, and then, with every mass set to 25 u, melted the middle of the stack at 5000 K, held it at 3200 K for 4.5 ps, cooled it to 1400 K in 9 ps and then to 100 K, and relaxed it. r²SCAN at 500 eV (PAW, Γ point, dipole correction) then relaxed it for up to 12 steps, towards 0.12 eV/Å. Atoms tagged 0 stayed where the potentials put them, and those tagged 2 moved as one body. The undoped stacks' and crystalline oxides' values were calculated beforehand in the DFT code, with the same PAW files. A threshold shift is the vacuum step of a blank, which is the same stack with a layer of HfO₂, less this stack's.", "check_against_measurements": "This method missed its check: for six elements, differences between mean shifts were 0.32 V off, where 0.25 was allowed and predicting no change gives 0.44. That supports a large change's direction, and not its size. The other quantities are unchecked. No measured shift was compared for Rb.", "limits": "There is no silicon channel, gate metal or fixed charge, and the layer was put at the interface by hand. The potentials have no explicit long-range electrostatics. PET-MAD's energies favour large dipoles more than r²SCAN's do, so it probably exaggerates differences between layers. The slab's free faces can set its gap. The melt's height is fixed by an assumed volume for each oxide, which the added thickness mostly repeats.", "note": "This is one small glass. Its step scatters from glass to glass by 0.6 to 1.2 V, depending on the layer, so only the mean of many is a prediction. A state's shares are as the DFT code divides it among the atoms, and another division would give other shares.", "zero_of_the_shifts": "The blank only adds HfO₂ to HfO₂, which should shift nothing, yet its vacuum step lies 0.26 ± 0.05 V from that of the stack with no layer, for an unknown cause. So the zero of these shifts is unsure by about that much, and those from the blank were mostly more negative than the measured ones.", "threshold_shift_of_all_cells_V": {"mean": -1.514, "standard_error": 0.102, "cells": 122, "mean_from_the_stack_with_no_layer": -1.242}, "r2SCAN": {"vacuum_step_hafnia_less_silica_eV": 1.17, "slab_gap_eV": 2.06, "highest_filled_state_shares": {"O": 0.94, "Si": 0.0, "Hf": 0.06, "Rb": 0.0, "Ta": 0.0}, "lowest_empty_state_shares": {"O": 0.36, "Si": 0.1, "Hf": 0.0, "Rb": 0.01, "Ta": 0.53}, "threshold_shift_V": -2.46, "largest_force_left_eV_per_angstrom": 0.366, "dopants": {"Rb": {"effective_coordination_number": 4.71, "oxygen_bond_angstrom": 2.872, "share_of_its_oxygens_on_Si": 0.67, "share_of_its_oxygens_on_Hf": 0.58}, "Ta": {"effective_coordination_number": 5.36, "oxygen_bond_angstrom": 1.968, "share_of_its_oxygens_on_Si": 0.42, "share_of_its_oxygens_on_Hf": 0.58}}, "Si_O_Si_bridges": 40, "oxygens_on_one_Si": 15, "O_O_bonds": 0}, "structure_from_the_learned_potentials": {"cell_angstrom": [10.5, 10.5, 29.0], "elements": "O O O Si O Si Si Si Si O O O Si O O Si O O Si O Si O O Si O Si O Si O Si O O O O O Si O O Si O Si O O O O O O Si O O O O O O O Si O Si Si Si Si O Si O O O O O Si O O O O Hf O Hf Hf O O O O O O O O O Hf Hf O O O Hf O Hf O O O O Hf O Hf O O O Hf O Hf Hf O O O O Hf Hf Hf O Hf Hf O Hf O O O Hf Hf Hf O O O Hf O Hf O O O O O O O O Hf O O O O Rb O Ta Rb Ta O O O Rb O O Rb Rb O Rb", "tags": "1010011110010111110000110000100011111101010100100001000111101011010101002212212212222111212111222221221121112122122111121111221212211121211112221111111111111111", "positions_angstrom": [[0.933, 2.41, 11.908], [8.64, 5.703, 7.3], [2.11, 9.781, 9.006], [5.654, 4.928, 6.491], [6.681, 10.021, 8.6], [5.349, 0.366, 8.402], [9.12, 6.062, 15.452], [3.062, 6.822, 17.274], [1.737, 4.909, 8.997], [6.353, 4.644, 7.937], [8.553, 8.902, 7.182], [9.653, 7.572, 15.608], [1.719, 0.686, 8.281], [9.484, 2.134, 10.124], [5.532, 5.963, 10.326], [8.697, 0.865, 10.802], [4.379, 9.671, 7.861], [9.136, 3.319, 12.812], [2.967, 1.622, 5.712], [2.766, 3.223, 5.401], [8.082, 9.222, 8.68], [2.188, 3.916, 7.77], [8.054, 7.788, 9.517], [0.505, 2.604, 10.344], [8.873, 7.211, 5.153], [7.969, 4.474, 8.147], [9.904, 9.843, 5.141], [2.728, 4.519, 6.355], [0.716, 4.144, 9.989], [0.227, 0.651, 5.682], [0.451, 7.987, 6.523], [4.494, 1.259, 5.219], [6.971, 4.841, 12.147], [8.983, 10.131, 9.745], [7.914, 4.586, 9.771], [3.32, 8.728, 8.636], [1.513, 1.669, 9.525], [9.187, 6.499, 11.608], [8.563, 2.838, 5.759], [3.005, 5.485, 9.779], [8.208, 5.837, 5.73], [4.826, 0.899, 9.838], [2.876, 1.287, 7.306], [5.634, 3.285, 10.519], [8.455, 3.114, 7.373], [5.592, 3.574, 5.625], [2.269, 7.905, 16.36], [9.53, 8.482, 5.969], [0.432, 0.506, 7.298], [6.58, 5.996, 5.682], [1.726, 0.815, 5.02], [0.359, 1.983, 14.386], [4.114, 5.325, 6.616], [0.811, 6.047, 8.309], [7.326, 1.817, 5.344], [8.273, 7.733, 11.104], [3.566, 6.486, 12.178], [10.201, 2.091, 12.961], [3.983, 6.483, 10.667], [1.43, 6.865, 7.057], [5.597, 1.73, 11.063], [1.761, 5.754, 5.906], [6.457, 4.66, 10.603], [10.106, 5.372, 14.271], [8.563, 4.352, 5.074], [1.36, 2.924, 18.277], [5.712, 1.647, 7.458], [3.866, 8.019, 9.987], [5.797, 2.002, 5.887], [7.158, 1.195, 11.035], [2.737, 7.598, 7.687], [9.898, 2.016, 5.378], [8.205, 3.08, 22.166], [9.678, 10.079, 23.551], [3.989, 2.86, 18.267], [9.68, 3.079, 23.551], [1.841, 8.329, 22.448], [6.824, 8.343, 20.361], [0.474, 4.827, 23.919], [2.954, 6.579, 22.163], [3.052, 5.284, 16.666], [5.675, 6.581, 21.97], [8.533, 1.33, 23.98], [3.282, 4.829, 23.978], [8.203, 6.582, 22.167], [4.363, 8.373, 20.086], [5.48, 3.027, 19.818], [0.399, 8.594, 16.927], [0.474, 8.33, 23.922], [4.102, 10.322, 18.18], [5.674, 10.079, 21.97], [5.386, 10.066, 19.826], [9.23, 3.104, 18.487], [0.455, 6.69, 19.878], [0.428, 3.078, 21.963], [5.722, 1.329, 23.926], [2.956, 3.079, 22.163], [8.534, 8.331, 23.98], [4.428, 3.078, 23.553], [6.818, 1.389, 20.264], [7.091, 1.33, 22.455], [3.281, 1.33, 23.977], [2.074, 6.492, 18.558], [9.626, 5.044, 19.932], [7.093, 4.83, 22.453], [6.779, 3.064, 18.223], [5.381, 6.763, 19.73], [0.255, 10.007, 19.88], [0.425, 10.078, 21.964], [4.256, 1.316, 20.12], [0.426, 6.58, 21.965], [8.534, 4.832, 23.979], [8.177, 8.318, 18.859], [7.089, 8.331, 22.457], [1.843, 4.828, 22.448], [9.495, 8.34, 20.342], [2.724, 4.436, 18.54], [0.542, 1.198, 16.251], [6.843, 4.714, 20.305], [4.425, 10.079, 23.554], [7.098, 6.615, 18.438], [0.46, 9.925, 15.438], [1.588, 4.697, 20.284], [8.101, 4.754, 18.657], [1.842, 1.33, 22.447], [9.679, 6.58, 23.551], [4.568, 7.124, 17.714], [5.723, 4.829, 23.924], [9.455, 0.757, 12.289], [4.426, 6.578, 23.554], [5.677, 3.078, 21.969], [8.139, 1.338, 18.449], [8.684, 5.17, 16.676], [9.087, 1.319, 16.66], [3.281, 8.329, 23.976], [1.52, 8.411, 20.334], [0.473, 1.33, 23.919], [9.499, 9.68, 18.093], [1.309, 10.348, 18.071], [2.548, 1.431, 16.566], [0.127, 3.053, 19.882], [2.953, 10.08, 22.164], [8.202, 10.08, 22.167], [5.721, 8.329, 23.929], [7.758, 8.754, 12.11], [8.22, 9.89, 14.603], [9.984, 7.183, 18.158], [8.68, 5.157, 12.929], [1.496, 7.335, 13.683], [2.893, 1.184, 18.522], [9.542, 1.176, 19.943], [6.948, 10.019, 18.376], [4.364, 4.935, 19.657], [2.788, 10.401, 11.716], [1.623, 1.251, 20.229], [4.808, 1.545, 12.405], [5.738, 4.948, 16.146], [4.174, 9.92, 15.651], [7.79, 6.009, 14.377], [3.253, 3.754, 13.29]]}, "structure_after_r2SCAN": {"cell_angstrom": [10.5, 10.5, 29.0], "elements": "O O O Si O Si Si Si Si O O O Si O O Si O O Si O Si O O Si O Si O Si O Si O O O O O Si O O Si O Si O O O O O O Si O O O O O O O Si O Si Si Si Si O Si O O O O O Si O O O O Hf O Hf Hf O O O O O O O O O Hf Hf O O O Hf O Hf O O O O Hf O Hf O O O Hf O Hf Hf O O O O Hf Hf Hf O Hf Hf O Hf O O O Hf Hf Hf O O O Hf O Hf O O O O O O O O Hf O O O O Rb O Ta Rb Ta O O O Rb O O Rb Rb O Rb", "tags": "1010011110010111110000110000100011111101010100100001000111101011010101002212212212222111212111222221221121112122122111121111221212211121211112221111111111111111", "positions_angstrom": [[0.926, 2.309, 11.946], [8.64, 5.703, 7.3], [2.164, 9.784, 8.974], [5.654, 4.928, 6.491], [6.681, 10.021, 8.6], [5.348, 0.342, 8.361], [8.863, 5.645, 15.526], [2.965, 5.974, 17.112], [1.775, 4.925, 9.016], [6.353, 4.644, 7.937], [8.553, 8.902, 7.182], [9.048, 7.228, 15.793], [1.719, 0.686, 8.281], [9.533, 2.167, 10.095], [5.591, 5.952, 10.372], [8.691, 0.9, 10.709], [4.399, 9.683, 7.714], [9.11, 3.104, 12.891], [2.967, 1.622, 5.712], [2.766, 3.223, 5.401], [8.082, 9.222, 8.68], [2.188, 3.916, 7.77], [7.992, 7.791, 9.502], [0.562, 2.591, 10.39], [8.873, 7.211, 5.153], [7.969, 4.474, 8.147], [9.904, 9.843, 5.141], [2.728, 4.519, 6.355], [0.814, 4.142, 10.058], [0.227, 0.651, 5.682], [0.451, 7.987, 6.523], [4.494, 1.259, 5.219], [6.815, 4.475, 12.127], [8.992, 10.154, 9.679], [7.886, 4.53, 9.767], [3.377, 8.756, 8.555], [1.534, 1.672, 9.514], [8.757, 6.417, 11.714], [8.563, 2.838, 5.759], [3.043, 5.567, 9.759], [8.208, 5.837, 5.73], [4.777, 0.814, 9.792], [2.876, 1.287, 7.306], [5.517, 3.231, 10.271], [8.455, 3.114, 7.373], [5.592, 3.574, 5.625], [2.105, 7.072, 16.253], [9.53, 8.482, 5.969], [0.432, 0.506, 7.298], [6.58, 5.996, 5.682], [1.726, 0.815, 5.02], [0.356, 1.56, 14.35], [4.114, 5.325, 6.616], [0.811, 6.047, 8.309], [7.326, 1.817, 5.344], [7.852, 7.606, 11.102], [3.605, 6.818, 12.102], [10.189, 1.885, 12.958], [4.048, 6.578, 10.624], [1.43, 6.865, 7.057], [5.56, 1.729, 10.954], [1.761, 5.754, 5.906], [6.394, 4.54, 10.564], [9.911, 5.292, 14.243], [8.563, 4.352, 5.074], [1.303, 2.045, 18.007], [5.712, 1.647, 7.458], [4.06, 8.056, 9.829], [5.797, 2.002, 5.887], [7.152, 1.274, 10.864], [2.737, 7.598, 7.687], [9.898, 2.016, 5.378], [8.257, 2.209, 22.011], [9.731, 9.208, 23.396], [3.98, 1.989, 18.098], [9.733, 2.208, 23.396], [1.894, 7.458, 22.292], [6.863, 7.487, 20.192], [0.527, 3.956, 23.763], [3.007, 5.708, 22.008], [2.957, 4.433, 16.477], [5.728, 5.71, 21.814], [8.586, 0.459, 23.824], [3.335, 3.958, 23.822], [8.255, 5.711, 22.012], [4.398, 7.461, 19.948], [5.518, 2.158, 19.646], [0.334, 8.02, 16.77], [0.526, 7.458, 23.766], [4.009, 9.345, 18.094], [5.727, 9.208, 21.815], [5.388, 9.172, 19.692], [9.179, 2.2, 18.462], [0.476, 5.875, 19.712], [0.48, 2.207, 21.808], [5.775, 0.458, 23.771], [3.009, 2.208, 22.007], [8.586, 7.46, 23.824], [4.481, 2.207, 23.398], [6.87, 0.51, 20.084], [7.144, 0.459, 22.3], [3.334, 0.459, 23.821], [2.119, 5.596, 18.462], [9.683, 4.243, 19.678], [7.146, 3.959, 22.298], [6.758, 2.245, 18.044], [5.412, 5.87, 19.6], [0.272, 9.133, 19.774], [0.478, 9.207, 21.809], [4.308, 0.45, 19.926], [0.478, 5.708, 21.809], [8.587, 3.961, 23.823], [8.162, 7.468, 18.668], [7.142, 7.459, 22.301], [1.896, 3.956, 22.292], [9.513, 7.452, 20.159], [2.72, 3.564, 18.38], [0.603, 0.585, 16.156], [6.872, 3.866, 20.153], [4.478, 9.208, 23.399], [7.086, 5.761, 18.262], [0.429, 9.319, 15.235], [1.64, 3.756, 20.116], [8.092, 3.872, 18.507], [1.895, 0.458, 22.292], [9.731, 5.708, 23.395], [4.496, 6.301, 17.464], [5.776, 3.957, 23.768], [9.408, 0.635, 12.179], [4.479, 5.707, 23.398], [5.73, 2.207, 21.814], [8.234, 0.378, 18.391], [8.699, 4.472, 16.57], [9.158, 0.569, 16.566], [3.333, 7.458, 23.82], [1.563, 7.58, 20.175], [0.526, 0.459, 23.763], [9.396, 8.998, 18.084], [1.238, 9.571, 17.875], [2.642, 0.559, 16.36], [0.172, 2.181, 19.736], [3.006, 9.208, 22.008], [8.255, 9.209, 22.012], [5.774, 7.458, 23.773], [7.167, 8.63, 12.007], [8.165, 9.629, 14.441], [10.148, 6.517, 17.965], [8.482, 4.908, 12.966], [1.374, 7.052, 13.536], [2.932, 0.309, 18.345], [9.604, 0.321, 19.912], [6.868, 9.12, 18.173], [4.402, 4.063, 19.437], [3.145, 9.95, 11.87], [1.688, 0.418, 20.033], [4.855, 1.547, 12.336], [5.709, 3.951, 16.07], [4.778, 8.473, 15.817], [7.504, 5.47, 14.469], [3.076, 2.689, 14.174]]}, "run_times": ["melt and quench of 2 cells with the learned potential PET-MAD, 64 runs (160 atoms): 2,483 to 6,581 s each on 4 vCPUs (AMD EPYC, Intel Xeon).", "r²SCAN relaxation, 122 runs (160 atoms): 119 to 1,539 s each on 16 vCPUs (AMD EPYC, Intel Xeon).", "HSE06 single point, 3 runs (160 atoms): 380 to 467 s each on 16 vCPUs (AMD EPYC)."]}